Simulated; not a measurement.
{"formula": "Sc4Zr5", "space_group": "I4/mmm", "property": "optical response and colour of a metal", "method": {"name": "r²SCAN", "program": "dft", "known_error": "In our tests on 21 metals, its reflectance near 633 nm missed the measured one by 4 percentage points in the median, but by 19 to 28 in copper, TiN and AuAl₂, and in an earlier test by 38 in VN."}, "notes": ["The spectrum is that of independent particles, without local fields or spin–orbit coupling. The free electrons' damping isn't calculated, but taken as 0.1 eV. The transitions between bands are smeared by 0.1 eV, and their lifetimes, which would smooth peaks and dips, are left out.", "A reflectance is a flat surface's at normal incidence, and the colour is that of its mirror reflection in daylight. They and ε are means over polarisations. The film is free-standing and has that mean ε, and the sunlight is AM1.5G. The sphere is far smaller than the wavelength, and a value for a range is a mean over photon energy.", "The lowest plasmon is taken as the first energy at which ε₁ rises through zero with an ε₂ under 2, or under 5 if that zero is sharp. The strongest peak of energy loss can lie far higher."], "values": {"unscreened_plasma_energy_of_free_electrons_eV": 2.96, "least_unscreened_plasma_energy_over_polarisations_eV": 2.72, "polarisation_of_plasmon_and_onset": "across c", "lowest_plasmon_eV": 7.14, "interband_onset_eV": null, "reflectance_percent": {"450 nm": 51, "550 nm": 50, "633 nm": 57, "650 nm": 58}, "permittivity_at_633_nm": {"ε1": -5.0, "ε2": 14}, "interband_ε2": {"0.5 eV": 100, "0.75 eV": 52, "1 eV": 36, "1.25 eV": 29, "1.5 eV": 24, "2 eV": 14, "3 eV": 13, "5 eV": 6.0}, "plasmonic_quality_−ε1/ε2_at_633_nm": 0.35, "colour_CIELAB": {"L*": 77, "a*": 4, "b*": 0, "C*": 4}, "sunlight_absorbed_by_an_opaque_piece_percent": 38, "daylight_through_a_10_nm_film_percent": 30, "width_of_hyperbolic_range_eV": 0.0, "absorption_of_a_small_sphere_in_water_um2_per_um3": {"400 to 700 nm": 18, "700 to 1350 nm": 5.2}, "mean_interband_ε2_from_800_to_2500_nm": 43}, "structure": {"cell": {"a": 9.702, "c": 4.556}, "sites": [["Sc", "8i", 0.3255, 0, 0], ["Zr", "2a", 0, 0, 0], ["Zr", "8h", 0.3362, 0.3362, 0]], "relaxed_in": "r²SCAN", "starting_structure": "a calculated one from the Alexandria database"}, "ground_state": {"method": "r²SCAN", "program": "dft", "energy_above_hull_meV_per_atom": 67, "magnetic_order": "none"}, "notes_on_the_results": {"notes": ["The free electrons' plasma energy is 2.96 eV (3.1 across c and 2.7 along c). The plasmon is given for light polarised across c, where the crystal conducts best. With the transitions between bands, the lowest plasmon lies at 7.14 eV, where that polarisation's ε₁ rises through zero and ε₂, with the free electrons' part, is 2.0. By axis, the lowest plasmons are: 7.14 eV across c and 7.11 eV along c.", "Up to 8 eV, the mean ε₂ of the transitions between bands has a local peak of 6.2 at 7.8 eV. For light polarised across c, the ε₂ of the transitions between bands is already over 1 at 0.3 eV, the lowest energy that is looked at, so no onset is given. A clear window, in which it stays under 1 just above the plasmon, is looked for only where the plasmon lies under 5 eV.", "At 633 nm, depending on the polarisation, it reflects 54% across c and 61% along c, a contrast of 6 points by the unrounded values.", "The absorption of a small sphere of it in water has no strong, clear peak between 0.5 and 5 eV, but rises to 85 μm² per μm³ by 5 eV. The sphere's plasmon needs ε₁ near −3.5 and a small ε₂.", "From 7.69 eV to 7.77 eV, ε₁ is negative for one polarisation and positive for another. But to count as hyperbolic it has to be larger in size than ε₂ in both, and no such range is 0.05 eV wide. Within that stretch it comes nearest at 7.72 eV, where ε is −0.78 + 6.5i across c and 0.67 + 5.4i along c."]}, "run_times": {"this_property": ["r²SCAN single point with independent-particle optics (9 atoms, 320 k-points, 80-point k-mesh for the optics, 160 bands, k·p interpolation between the k-points): 69 s on 4 vCPUs (AMD EPYC)."]}}